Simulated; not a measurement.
{"molecule": "TiH(NHMe)3", "what": "The cross section and rate for the ionisation of hydridotris(methylamido)titanium by electrons, with its polarisability, in the gas", "formula": "C3H13N3Ti", "ligands": {"NHMe": "methylamido"}, "about": "Each species is calculated as one molecule in vacuum, in its lowest form found. Molecules are chosen to fill series, and some have never been made.", "series": ["The ions of MH(NHMe)3, in the gas", "The ions of TiHX3, in the gas", "The ions of TiH₄₋ₙ(NHMe)ₙ, in the gas"], "method": {"structure": "The lowest form found of the neutral, a singlet, from starts that the learned potential OrbMol-v2 proposed. It was relaxed in ωB97X-D3(BJ), in PySCF.", "cross_section": "The binary-encounter-Bethe (BEB) model of Kim and Rudd (Phys. Rev. A 50, 3954), a formula with no fitted constant, on the binding and kinetic energies of Hartree–Fock orbitals from PySCF 2.15.1. Those are in def2-TZVP. The level with the largest share (99%) of the orbital that ωB97X-D3(BJ)'s ion lacks is moved to ωB97M-V's vertical ionisation energy, as is any that lies above that, and the others keep Hartree–Fock's energies, which are often too deep. The rates depend strongly on those levels, so they're rougher than the peak. It's the total over all the ions that a collision gives, but leaves out excitation followed by autoionisation. Orbitals of like energies are listed together. Atoms beyond Ne have that basis uncontracted, and SBKJC core potentials, after Huo and Kim (Chem. Phys. Lett. 319, 576). Ionisation from those cores is left out.", "on_G₀W₀'s_levels": "The same sum, on ωB97X-D3(BJ)'s orbitals in that basis, with their binding energies from PySCF's G₀W₀ (density-fitted, by analytic continuation), and with no level moved. Each estimates a band of the photoelectron spectrum, without spin–orbit coupling, though beyond about 20 eV a real band often breaks up into satellites. Levels that DFT puts deeper than 40 eV only keep DFT's energies, and are marked so. A level's make-up is Löwdin's, in the free atoms' orbitals.", "dipole_and_polarisability": "ωB97M-V without its VV10 term, in PySCF, with all electrons in x2c-TZVPPall and diffuse functions. The polarisability is the electronic part alone, from the dipole in small static fields."}, "checks_against_measurements": ["On 1 measured peak cross section of a transition metal's compound, BEB on Hartree–Fock's levels is off by 0.30 Å² (2.0%), but that is too few to judge. BEB on G₀W₀'s levels is off by 9.7%.", "The rates, and the cross sections away from the peak, aren't checked.", "On 23 measured first photoelectron bands of transition metals' compounds (mostly closed shells), G₀W₀ is off by a mean of 0.25 eV (2.6%) and at most 0.7 eV, which passes the limit of 5% that was set beforehand. Their deeper levels aren't checked.", "On 16 measured polarisabilities (of hydrides, halides, three metallocenes and OsO4), ωB97M-V is off by a mean of 0.31 Å³ (3.6%), which passes the limit of 6% that was set beforehand, as do its trends. It had no case like this one, so this counts as unchecked."], "vertical_ionisation_energy_eV": {"ωB97M-V": 8.68, "PBE0-D3(BJ)": 8.32, "r²SCAN-D4": 8.02, "B2GP-PLYP-D3(BJ)": 8.65, "CCSD(T)": 8.74}, "Hartree–Fock_orbitals_[binding_eV,kinetic_eV,electrons]": [[10.0, 41.0, 6, "moved to the ionisation energy"], [10.9, 25.9, 2], [13.1, 41.8, 6], [15.2, 38.3, 4], [15.5, 36.2, 2], [15.8, 27.3, 6], [17.2, 33.2, 4], [17.6, 32.6, 2], [24.0, 39.1, 6], [31.0, 48.4, 6], [51.4, 66.1, 6], [81.8, 37.6, 2], [306.1, 436.0, 6], [422.5, 601.9, 6]], "BEB_cross_section_Å²": {"10 eV": 0.628, "12 eV": 1.72, "15 eV": 3.63, "20 eV": 7.83, "30 eV": 14.0, "50 eV": 19.1, "70 eV": 20.2, "100 eV": 19.7, "200 eV": 15.8, "500 eV": 9.32, "1000 eV": 5.66}, "its_peak": {"eV": 75, "Å²": 20.2}, "BEB_rate_coefficient_for_Maxwellian_electrons_m³_per_s": {"kT = 2 eV": {"value": 8.5e-16, "with_the_methods'_highest_and_lowest_ionisation_energies": [8.2e-16, 1.3e-15]}, "kT = 3 eV": {"value": 5.5e-15, "with_the_methods'_highest_and_lowest_ionisation_energies": [5.4e-15, 7.2e-15]}, "kT = 5 eV": {"value": 3.1e-14, "with_the_methods'_highest_and_lowest_ionisation_energies": [3e-14, 3.6e-14]}, "kT = 10 eV": {"value": 1.5e-13, "with_the_methods'_highest_and_lowest_ionisation_energies": [1.4e-13, 1.6e-13]}}, "on_G₀W₀'s_levels": {"G₀W₀_levels_[binding_eV,kinetic_eV,electrons,make-up]": [[9.0, 40.7, 2, "76% N 2p"], [9.0, 45.0, 4, "68% N 2p"], [9.5, 30.3, 2, "60% H 1s, 28% Ti 3d"], [11.8, 43.0, 2, "43% N 2p, 24% H 1s"], [11.8, 47.5, 4, "43% N 2p, 22% H 1s"], [14.0, 38.1, 4, "40% C 2p, 32% N 2p"], [14.4, 35.6, 2, "39% C 2p, 34% N 2p"], [14.7, 27.9, 6, "53% C 2p, 29% H 1s"], [15.8, 34.2, 4, "38% N 2p, 32% C 2p"], [16.1, 33.3, 2, "38% N 2p, 31% C 2p"], [21.3, 40.3, 6, "35% H 1s, 29% C 2s"], [26.5, 49.0, 6, "47% N 2s"], [43.8, 65.0, 6, "97% Ti 3p", "DFT's"], [69.0, 37.0, 2, "96% Ti 3s", "DFT's"], [280.1, 435.6, 6, "99% C 1s", "DFT's"], [391.4, 601.4, 6, "100% N 1s", "DFT's"]], "BEB_cross_section_Å²": {"10 eV": 0.489, "12 eV": 1.71, "15 eV": 4.08, "20 eV": 8.96, "30 eV": 15.7, "50 eV": 21.1, "70 eV": 22.2, "100 eV": 21.6, "200 eV": 17.2, "500 eV": 10.1, "1000 eV": 6.15}, "its_peak": {"eV": 74, "Å²": 22.3}, "BEB_rate_coefficient_for_Maxwellian_electrons_m³_per_s": {"kT = 2 eV": 8.5e-16, "kT = 3 eV": 5.9e-15, "kT = 5 eV": 3.4e-14, "kT = 10 eV": 1.6e-13}, "agreement": "Its first level, at 8.95 eV, is 3% above ωB97M-V's vertical ionisation energy. Its peak is 10% above that on Hartree–Fock's levels, and its rate at kT = 3 eV is 7% above theirs."}, "in_ωB97M-V": {"dipole_moment_D": 1.97, "mean_polarisability_Å³": 16.4}, "atoms_in_ωB97X-D3(BJ)_Å": "Ti 0.000 0.000 0.000; H -1.085 0.112 1.330; C 0.711 -2.884 -0.733; N -0.184 -1.741 -0.681; H 0.874 -3.236 -1.768; H 0.339 -3.737 -0.138; H 1.695 -2.599 -0.329; H -1.109 -1.965 -1.037; C -1.157 1.221 -2.553; N -0.558 1.299 -1.231; H -0.559 1.756 -3.312; H -1.215 0.168 -2.867; H -2.181 1.635 -2.574; H -0.500 2.257 -0.895; C 2.214 -0.558 1.721; N 1.712 0.340 0.690; H 2.415 -0.037 2.673; H 3.135 -1.084 1.411; H 1.455 -1.331 1.940; H 2.348 1.094 0.470", "run_times": ["ωB97X-D3(BJ) relaxations of a neutral species, with its vibrations, and its single points in four functionals and with spin–orbit coupling, and its ions at that structure, its Hartree–Fock orbitals and its dipole in small fields, in PySCF (20 atoms): 1,659 s on 8 vCPUs (AMD EPYC).", "ωB97X-D3(BJ) single points of a neutral and its cation, with the neutral's Hartree–Fock orbitals and G0W0 levels, in PySCF (20 atoms): 170 s on 8 vCPUs (AMD EPYC)."]}